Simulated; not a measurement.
{"formula": "ZnAs", "space_group": "Pbca", "property": "point defect", "of": {"defect": "O on As's site"}, "method": {"name": "r²SCAN supercell at one k-point, searched from several starting structures in PBEsol, corrected for its size, and set against HSE06's band edges", "program": "VASP 6.6.1, with our DFT code for the band edges and the permittivity, and pydefect 0.10.1 for the correction"}, "notes": ["Charges from +1 to −1 were calculated, in a supercell of 64 atoms whose images lie 11.4 Å apart. There, at one mean-value k-point, away from Γ, VASP relaxed twelve defect structures with PBEsol, and then, with r²SCAN, the best at each charge that the defect held. A relaxation stops, often at its first step in the second functional, once it is predicted to gain under 4 meV more in the first or 8 meV in the second, and that gain is counted. One that runs out of steps may have up to 50 meV left. The size correction (after Kumagai and Oba) uses a static permittivity of 21 to 25 by axis.", "O₂ is taken as no richer than at 1000 K and 1 bar, and all else is at 0 K.", "Only the nearest neighbours are listed, so longer bonds may be left out."], "structure": {"cell": {"a": 5.676, "b": 7.24, "c": 7.563}, "sites": [["Zn", "8c", 0.0361, 0.1149, 0.1333], ["As", "8c", 0.1367, 0.5738, 0.8991]], "relaxed_in": "r²SCAN", "starting_structure": "a measured one from the Crystallography Open Database"}, "values": {"host_band_gap_eV": 0.9, "stable_charges": [1, -1], "transition_levels": [{"charges": "+1/-1", "above_valence_band_eV": 0.27, "below_conduction_band_eV": 0.63}], "formation_energy_with_fermi_level_at_valence_band_top_eV": {"+1": 2.12, "-1": 2.66}, "formation_energy_with_fermi_level_in_mid_gap_eV": 2.21, "growth_for_these_energies": {"favours_the_defect": "most", "chemical_potentials_from_elements_at_0_K_eV": {"O": -3.06, "As": -0.23}, "in_equilibrium_with": ["the phases into which the crystal would decompose, in its place", "solid Zn₃As₂ from the Materials Project", "solid ZnAs₂ from the Materials Project", "solid ZnO from the Materials Project"]}}, "ground_state": {"method": "r²SCAN", "program": "our DFT code", "energy_above_hull_meV_per_atom": 23, "magnetic_order": "none"}, "notes_on_the_results": {"notes": ["Aligned by the mean electrostatic potential, HSE06's valence-band top lies 0.16 eV below r²SCAN's, and its conduction-band bottom 0.13 eV above r²SCAN's, whose gap is 0.62 eV with the supercell's settings. Unless it is said below, a deep level stays put while those edges move, so its depth changes by that edge's shift.", "The level (+1/−1) takes more than one electron at once (negative U), and there the charge 0 lies 0.26 eV higher by a hydrogen-like estimate.", "At a charge of +1, it has 1 As at 1.89 Å and 2 Zn at 2.04 to 2.08 Å, where As had 1 As at 2.43 Å and 4 Zn at 2.47 to 2.66 Å (of which 2 Zn are now 3.31 to 3.61 Å away), and lies 0.5 Å off the site. At a charge of −1, it has 3 Zn at 1.90 to 1.98 Å, where As had 1 As at 2.43 Å and 4 Zn at 2.47 to 2.66 Å (of which 2 Zn are now 3.26 to 3.80 Å away and 1 As is now 3.07 Å away), and lies 1.2 Å off the site.", "These energies put the crystal 23 meV per atom above its competing phases of other formulas, which is within the functional's error, so it is taken as level with them, which narrows the chemical potentials' range or fixes them.", "The remaining notes are on the crystal's structure and ground state.", "At its size, the gap in r²SCAN is typically 20 to 40% too narrow, by our tests, and can be under half the real one."], "on_the_method": {"known_error": "Twenty donors' levels were 0.15 eV from measured ones on average, but the seven deeper than 0.1 eV were 0.4 off and the worst 1.4; formation energies were 0.5 eV off for Schottky and Frenkel pairs, nearly all in halides, and a like calculation of neutral oxygen vacancies was 0.8 eV off."}}, "run_times": {"this_property": ["Our DFT code, r²SCAN single point (16 atoms, 36 k-points): 6 s on 4 vCPUs (Intel Xeon 6975P-C).", "Our DFT code, HSE06 single point with band energies (16 atoms, 54 k-points, bands at 7 k-points): 4.7 min on 16 vCPUs (AMD EPYC).", "Our DFT code, r²SCAN single point with band energies (16 atoms, 64 k-points, bands at 4 k-points): 10 s on 4 vCPUs (Intel Xeon 6975P-C).", "Our DFT code, r²SCAN DFPT Γ-point phonons, permittivity and Born charges with their ground state (16 atoms, 72 k-points, 336-point k-mesh for the density and further k-points of its own for the field's response): 9 s on one H100 GPU.", "pydefect, finite-size charge corrections, 11 runs: 2 to 3 s each on 4 vCPUs (AMD EPYC), summing to 29 s.", "Its runs, timed or not, include those on the perfect crystal, and any on an element, but not those behind its hull of competing phases."]}}